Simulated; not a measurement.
{"what": "The passage of one W atom through monolayer 1H-WSe₂ with a vacancy of one W and all its six Se neighbours.", "series": ["Metals through monolayer 1H-WSe₂ with a vacancy of one W and all its six Se neighbours (the metal changes)", "W through openings in monolayer 1H-WSe₂ (the opening changes)"], "method": "Plane-wave PAW DFT in our DFT code, with a smooth cutoff about 450 eV, Gaussian smearing of 0.01 eV, a dipole correction and a search for lower electronic states at each minimum and top. Structures, and every value that names no other method, are from r²SCAN+rVV10 on Γ alone, at its own lattice constant. The values of HSE06+rVV10, rev-vdW-DF2, RPBE are single points at those structures, and not their own minima or saddles. HSE06's rVV10 has our DFT code's own fitted damping. RPBE has no dispersion. Each value under energies includes the change that r²SCAN+rVV10 gave on a Γ-centred 3×3 k-mesh. The periodic cell is neutral, with one guest, and the sheet free-standing, with no substrate, metal film or field. Energies are static, with no zero-point or thermal terms, and with collinear spin and no spin–orbit coupling.", "search": "The learned potential PET-MAD-S 1.6 proposed the structures: it dropped the atom on up to ten spots of each face (or of one, where they're alike) and put it at 16 random places in the sheet, all within 3.9 Å of the defect's middle, and relaxed 1 way through, of which 1 had its minima relaxed in DFT. The minima and tops given here were then relaxed in r²SCAN+rVV10, with every atom free and the cell fixed, the tops by a climbing elastic band. The atom was also dropped into the widest channel in r²SCAN+rVV10 itself. The path is the lowest over all those hops, which may be joined through copies by symmetry. Hops that looked far lower than the highest weren't climbed. No path was tried on which the atom stays behind in place of one of the sheet's, so a lower route may exist.", "lab_check": "The barriers are unchecked, as we found no measured one for a metal's passage through a known opening. Against related measurements, mostly on supported sheets or bulk crystals, r²SCAN+rVV10 missed two of our marks. Taking a top under the free atom's energy plus 0.3 eV as passable, it gave 4 of 5 reported outcomes (3 of them inferred with DFT's help), but not the only one that was blocked, Au at bilayer silica. For K on graphene it gave a binding 46% (0.46 eV) stronger, and a height just over 7% lower, than those on graphite, against marks of 25% and 7%. It met our marks on 6 bond lengths in graphene's holes (1.2% off on average; 4 are EXAFS fits of N-doped carbon powders) and on adatoms' sites and magnetism (5 of 6 right, but not Co's site).", "known_errors": "The search can miss a lower path or minimum. A second one, with other random starts and twice the effort, moved 5 of 58 random cases' barriers by over 0.1 eV: one down by 0.4 eV (53%), and four up by 8 to 14%. Another learned potential led DFT to a barrier over 0.1 eV lower in 2 of 27 (by 4 to 5%), and to such a deeper minimum in 1 of 28 (by 7% of its binding). Cells about twice as large moved 10 barriers by 0.05 eV on average (1.5% of their mean, but 45% of the smallest), and their binding energies by up to 7%, though the cases that depend most on the k-mesh weren't among them. In 4 cases VASP, on the same structures, differed by up to 0.02 eV in the barrier (at most 8%) and up to 0.13 eV in the binding energy (29% of that one).", "definitions": "A minimum counts if the guest has pulled none of the sheet's atoms from its place and lies within 4.7 Å of the defect's axis, or else only where no other was found. A landing is the lowest such one that an atom dropped from that side relaxed into, which can lie within the sheet, or at which the proposed paths stopped at over 2.2 Å from the middle on that side, if the way from there has the same top. A barrier is the path's top over that landing, so it leaves out the energy to get away again afterwards. The binding energy is the free atom's and the empty sheet's, less that of the deepest minimum that counts, which needn't lie on the path. A height is over the sheet's middle plane, as that lies about the atom. The solid metal is bcc W.", "empty_sheet": {"cell": "W26Se48", "unstrained_lattice_constant_A": 3.299, "faces_are_alike": true, "widest_straight_channel_radius_to_the_nuclei_A": 3.27, "cell_moment_muB": {"r²SCAN+rVV10": 0.0, "HSE06+rVV10": 0.0, "rev-vdW-DF2": 0.0, "RPBE": 0.0}, "highest_filled_and_lowest_empty_level_from_the_upper_vacuum_eV": {"r²SCAN+rVV10": [-5.24, -4.92], "HSE06+rVV10": [-5.53, -4.79]}, "about": "This is the lowest form that was found from starts near the plain cut. One whose atoms have hopped to other sites could be lower.", "largest_move_as_the_opening_relaxed_A": 0.46}, "free_atom_moment_muB": {"r²SCAN+rVV10": 6.0, "HSE06+rVV10": 6.0, "rev-vdW-DF2": 6.0, "RPBE": 6.0}, "outcome": "In r²SCAN+rVV10 the opening holds the atom 7.4 eV more tightly than the perfect sheet does, so getting away costs more than passing.", "energies": {"barrier_from_above_eV": {"r²SCAN+rVV10": 0.9, "HSE06+rVV10": 0.69, "rev-vdW-DF2": 0.85, "RPBE": 0.95}, "binding_energy_eV": {"r²SCAN+rVV10": 8.62, "HSE06+rVV10": 8.26, "rev-vdW-DF2": 9.1, "RPBE": 8.37}, "top_over_the_free_atom_eV": {"r²SCAN+rVV10": -7.72, "HSE06+rVV10": -7.58, "rev-vdW-DF2": -8.25, "RPBE": -7.41}, "deepest_minimum_over_the_solid_metal_eV": {"r²SCAN+rVV10": -0.26}, "top_over_the_solid_metal_eV": {"r²SCAN+rVV10": 0.64}, "deepest_minimum_over_an_adatom_on_the_perfect_sheet_eV": {"r²SCAN+rVV10": -7.44, "HSE06+rVV10": -7.09, "rev-vdW-DF2": -7.78, "RPBE": -7.78}, "top_over_an_adatom_on_the_perfect_sheet_eV": {"r²SCAN+rVV10": -6.54, "HSE06+rVV10": -6.4, "rev-vdW-DF2": -6.93, "RPBE": -6.82}}, "agreement": {"barrier_from_above": "The 4 functionals span 0.26 eV (29% of r²SCAN+rVV10's value), and agree on the sign.", "binding_energy": "The 4 functionals span 0.84 eV (10% of r²SCAN+rVV10's value), and agree on the sign.", "top_over_the_free_atom": "The 4 functionals span 0.84 eV (11% of r²SCAN+rVV10's value), and agree on the sign."}, "rates": {"about": "log₁₀ of the passages a second of an atom at the upper landing, by Arrhenius's law with an assumed, and not calculated, attempt frequency of 10¹³ per second. It leaves out getting away on the far side, and the atom's leaving by easier ways.", "at_100_C": {"r²SCAN+rVV10": 0.8, "HSE06+rVV10": 3.7, "rev-vdW-DF2": 1.5, "RPBE": 0.2, "spread_in_decades": 3.5}, "at_400_C": {"r²SCAN+rVV10": 6.3, "HSE06+rVV10": 7.8, "rev-vdW-DF2": 6.6, "RPBE": 5.9, "spread_in_decades": 1.9}}, "landing_from_above": {"height_A": 0.47, "nearest_neighbours_A": {"Se": [2.59, 2.59, 2.59], "W": [2.94, 2.95, 2.95, 2.95, 2.95, 2.95]}, "guest_hirshfeld_moment_muB": 0.0, "guest_bader_charge_e": 0.73, "sheet_bonds_opened": ["Se–W from 2.66 to 4.08 Å", "Se–W from 2.68 to 4.08 Å", "Se–W from 2.68 to 4.08 Å"], "largest_move_of_a_sheet_atom_A": 1.27, "cell_moment_muB": {"r²SCAN+rVV10": 0.0, "HSE06+rVV10": 0.0, "rev-vdW-DF2": 0.0, "RPBE": 0.0}, "highest_filled_and_lowest_empty_level_from_the_upper_vacuum_eV": {"r²SCAN+rVV10": [-5.2, -4.52], "HSE06+rVV10": [-5.44, -4.36]}}, "top_of_the_path": {"height_A": 0.24, "nearest_neighbours_A": {"W": [2.94, 2.95, 2.95, 2.95, 3.02, 3.02]}, "guest_hirshfeld_moment_muB": 1.64, "guest_bader_charge_e": 0.36, "sheet_bonds_opened": ["Se–W from 2.68 to 3.28 Å"], "largest_move_of_a_sheet_atom_A": 0.57, "cell_moment_muB": {"r²SCAN+rVV10": 0.0, "HSE06+rVV10": 0.0, "rev-vdW-DF2": 0.0, "RPBE": 0.0}, "highest_filled_and_lowest_empty_level_from_the_upper_vacuum_eV": {"r²SCAN+rVV10": [-5.38, -5.01], "HSE06+rVV10": [-5.6, -4.9]}, "energy_of_bending_the_sheet_alone_eV": 2.09}, "path": {"about": "From above to below, in r²SCAN+rVV10, without the finer mesh. Energies count from the landing from above, and the images' include the smearing's entropy.", "steps": [{"minimum_eV": 0.0, "height_A": 0.47, "nearest_neighbours_A": {"Se": [2.59, 2.59, 2.59], "W": [2.94, 2.95, 2.95, 2.95, 2.95, 2.95]}}, {"hop": "climbed", "top_eV": 0.97, "images_height_A": [0.47, 0.45, 0.24, -0.31, -0.47], "images_eV": [0.0, 0.61, 0.97, 0.61, 0.0], "images_cell_moment_muB": [0.0, 0.0, 0.0, 0.0, 0.0]}, {"minimum_eV": 0.0, "height_A": -0.47, "nearest_neighbours_A": {"Se": [2.59, 2.59, 2.59], "W": [2.94, 2.95, 2.95, 2.95, 2.95, 2.95]}}], "crosses_this_far_from_the_axis_A": 0.0}, "structures": {"about": "Cartesian positions in Å, from r²SCAN+rVV10, of the guest and of 24 of the sheet's atoms about its way.", "cell": [[14.846, 8.572, 0.0], [-14.846, 8.572, 0.0], [0.0, 0.0, 17.0]], "empty": ["W 3.24 -0.38 0.00", "Se 4.90 -1.01 1.70", "Se 4.90 -1.01 -1.70", "Se -2.94 1.70 1.58", "Se -2.94 1.70 -1.58", "W -1.34 2.98 0.00", "Se -1.60 4.74 1.70", "Se -1.60 4.74 -1.70", "W 1.35 2.98 0.00", "Se 2.91 1.67 1.58", "Se 2.91 1.67 -1.58", "Se 1.60 4.74 1.71", "Se 1.60 4.74 -1.71", "W -1.91 -2.66 0.00", "Se 0.01 -3.35 1.58", "Se 0.01 -3.35 -1.58", "W 1.95 -2.62 0.00", "Se 3.32 -3.74 1.70", "Se 3.32 -3.74 -1.70", "Se -3.31 -3.75 1.71", "Se -3.31 -3.75 -1.71", "Se -4.90 -0.99 1.70", "Se -4.90 -0.99 -1.70", "W -3.25 -0.33 0.00"], "landing_from_above": ["W 0.00 0.00 0.56", "W 2.88 -0.19 0.00", "Se 4.71 -0.83 1.62", "Se 4.75 -0.90 -1.66", "Se -1.89 1.09 1.95", "Se -3.05 1.76 -1.57", "W -1.28 2.59 0.00", "Se -1.63 4.50 1.62", "Se -1.59 4.56 -1.66", "W 1.28 2.59 0.00", "Se 1.89 1.09 1.96", "Se 3.05 1.76 -1.58", "Se 1.63 4.50 1.62", "Se 1.59 4.56 -1.66", "W -1.61 -2.40 0.00", "Se 0.00 -2.18 1.95", "Se 0.00 -3.53 -1.58", "W 1.60 -2.41 0.00", "Se 3.08 -3.66 1.62", "Se 3.16 -3.66 -1.66", "Se -3.08 -3.66 1.62", "Se -3.15 -3.66 -1.66", "Se -4.71 -0.84 1.62", "Se -4.74 -0.90 -1.66", "W -2.89 -0.19 0.00"], "top_of_the_path": ["W 0.02 0.01 0.24", "W 2.94 -0.20 -0.05", "Se 4.76 -0.89 1.60", "Se 4.80 -0.92 -1.67", "Se -3.00 1.76 1.68", "Se -3.01 1.74 -1.66", "W -1.37 2.67 -0.01", "Se -1.59 4.61 1.63", "Se -1.60 4.61 -1.66", "W 1.29 2.65 -0.05", "Se 2.44 1.41 1.78", "Se 2.98 1.72 -1.68", "Se 1.61 4.56 1.60", "Se 1.60 4.62 -1.67", "W -1.57 -2.46 0.03", "Se 0.02 -3.48 1.68", "Se 0.00 -3.48 -1.66", "W 1.63 -2.53 -0.01", "Se 3.20 -3.68 1.63", "Se 3.19 -3.69 -1.66", "Se -3.15 -3.66 1.66", "Se -3.15 -3.65 -1.62", "Se -4.74 -0.90 1.66", "Se -4.74 -0.90 -1.62", "W -2.92 -0.13 0.03"]}, "run_times": ["relaxation with r²SCAN+rVV10 in our DFT code (3 atoms): 8 s on 8 vCPUs (AMD EPYC).", "starting structures, relaxed by the learned potential PET-MAD-S 1.6 (74 atoms): 56 s on 4 vCPUs (AMD EPYC).", "r²SCAN+rVV10 relaxations in our DFT code, with searches for lower electronic states, 26 runs (74 to 75 atoms): 375 to 3,605 s each on 16 vCPUs (AMD EPYC, Intel Xeon).", "a search for resting places and paths, by the learned potential PET-MAD-S 1.6 (75 atoms): 323 s on 8 vCPUs (AMD EPYC).", "r²SCAN+rVV10 climbing elastic band in our DFT code, with a search for lower electronic states at its top, 4 runs (75 atoms): 587 to 3,240 s each on 16 vCPUs (AMD EPYC, Intel Xeon).", "single points in our DFT code, with searches for lower electronic states, by r²SCAN+rVV10, rev-vdW-DF2, RPBE, 4 runs (1 to 75 atoms): 36 to 1,230 s each on 16 vCPUs (AMD EPYC, Intel Xeon).", "HSE06+rVV10 single point in our DFT code, started from r²SCAN+rVV10's, with searches for lower electronic states, 4 runs (1 to 75 atoms): 16 to 120 s each on one H200.", "single points in our DFT code, with searches for lower electronic states, by r²SCAN+rVV10 (74 atoms): 504 s on 16 vCPUs (AMD EPYC).", "r²SCAN+rVV10 relaxation of the solid metal in our DFT code (1 atoms): 9 s on 8 vCPUs (AMD EPYC)."]}